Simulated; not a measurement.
{"formula": "KTl2SbBr6", "space_group": "R3", "property": "spin–orbit splittings at the band edges", "method": {"name": "r²SCAN with spin–orbit coupling", "program": "dft", "known_error": "In our tests on 11 semiconductors with no atom heavier than tellurium, r²SCAN's split-off energies were typically 5% under the measured ones (in Carrier and Wei, arXiv:cond-mat/0403409), while its gaps are usually too narrow, and its spin splittings have had only one test against measurement (Sakano et al., arXiv:1205.3005)."}, "notes": ["The bands, and so the gap, were made self-consistent with spin–orbit coupling, with no atom moved.", "Coordinates of k are in the reciprocal axes of the conventional cell.", "The remaining notes are on the crystal's structure and ground state.", "Without spin–orbit coupling, the gap in r²SCAN+rVV10 of a halide of Tl or Pb is typically about 10% too narrow.", "With spin–orbit coupling a gap in r²SCAN+rVV10 is usually too narrow, so it needn't be nearer the real one than the gap without."], "caution": "The crystal's structure or ground state is in some doubt; see the notes after the results.", "structure": {"cell": {"a": 8.205, "c": 18.648}, "sites": [["K", "3a", 0, 0, 0], ["Tl", "3a", 0, 0, 0.224], ["Tl", "3a", 0, 0, 0.7414], ["Sb", "3a", 0, 0, 0.5139], ["Br", "9b", 0.0226, 0.7445, 0.6058], ["Br", "9b", 0.0713, 0.3459, 0.1019]], "relaxed_in": "r²SCAN+rVV10", "starting_structure": "a calculated one from the Alexandria database"}, "values": {"r²SCAN_gap_without_the_coupling_eV": 3.07, "r²SCAN_gap_with_the_coupling_eV": 2.88, "valence_top_at": "near k = (0, 0.04, 1.46)", "conduction_bottom_at": "near k = (0, 0, 1.37)", "valence_spin_splitting_meV": 7, "valence_spin_splitting_coefficient_α_eV_Å": 0.09, "conduction_spin_splitting_meV": 14, "conduction_spin_splitting_coefficient_α_eV_Å": 0.16}, "ground_state": {"method": "r²SCAN+rVV10", "program": "dft", "energy_above_hull_meV_per_atom": 51, "magnetic_order": "none"}, "notes_on_the_results": {"notes": ["Without the coupling, neither edge is a threefold level that lies clear of the other bands, so no split-off energy is given.", "Spins at the valence edge: the band's two branches lie 6.5 meV apart. The edge lies 0.039 Å⁻¹ from the zone-boundary point k = (0, 0, 1.5), where time reversal makes them meet, and 1.3 meV higher than the band there. Near that point they part by 2αk, with a linear coefficient α of 0.09 eV Å across [0 0 1] and under 0.05 along it. The spins point towards the point or away from it, in a radial pattern, one way where k lies along [0 0 1] and the other way where it lies across that. Their component along any one axis makes up at most 46% of their squared length, with each direction of k weighted by its splitting squared. Rashba's pattern makes up 0% of the spins' squared length, with the same weights.", "Spins at the conduction edge: the band's two branches lie 14 meV apart. The edge lies 0.042 Å⁻¹ from the zone-boundary point k = (0, 0, 1.5), where time reversal makes them meet, and 3.8 meV lower than the band there. Near that point they part by 2αk, with a linear coefficient α of 0.16 eV Å along [0 0 1] and 0.12 across it. The spins point towards the point or away from it, in a radial pattern, one way where k lies along [0 0 1] and the other way where it lies across that. Their component along any one axis makes up at most 36% of their squared length, with each direction of k weighted by its splitting squared. Rashba's pattern makes up 1% of the spins' squared length, with the same weights.", "The remaining notes are on the crystal's structure and ground state.", "The crystal's relaxation moved far from the starting structure."]}, "run_times": {"this_property": ["r²SCAN single point, 2 runs (10 atoms): 5 s (3×3×3 k-mesh) and 10 s (5×5×5 k-mesh) on 4 vCPUs (AMD EPYC).", "r²SCAN single point with band energies, 2 runs (10 atoms, 3×3×3 k-mesh): 5 s (bands at 3 k-points) and 13 s (bands at 47 k-points) on 4 vCPUs (AMD EPYC).", "r²SCAN+SOC single point with band energies (10 atoms, 3×3×3 k-mesh, with a search for the band edges over many further k-points): 38 s on 16 vCPUs (Intel Xeon).", "Together these used 12 vCPU-minutes."]}}